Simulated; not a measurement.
{"formula": "Sb2Te3", "space_group": "R-3m", "property": "sound speeds, the Debye temperature, and rough estimates of the thermal conductivity", "method": {"name": "Christoffel's equation for sound, starting from the crystal as relaxed in revPBE", "program": "dft", "in_general": "The elastic constants, from strained cells in the ground state's own method, give the speeds and the Debye temperature. Cahill's model gives the conductivity of a glass, and Slack's formula a rough one for the crystal, with no scattering calculated and the anharmonicity guessed from Poisson's ratio. In our test on 51 measured crystals, with r²SCAN's elastic constants, Slack's was typically off by a factor of 2.6, either way. The ground state's own program gives the stresses. Our own scripts fit the elastic constants to them, and apply the published formulas."}, "caution": "Some of these results are doubtful; see the notes after them.", "structure": {"cell": {"a": 4.355, "c": 42.019}, "sites": [["Sb", "6c", 0, 0, 0.3812], ["Te", "3a", 0, 0, 0], ["Te", "6c", 0, 0, 0.245]], "relaxed_in": "revPBE", "starting_structure": "a measured one from the Crystallography Open Database"}, "values": {"longitudinal_sound_speed_of_a_polycrystal_in_km/s": null, "shear_sound_speed_of_a_polycrystal_in_km/s": null, "Debye_mean_of_the_sound_speeds_in_km/s": null, "highest_sound_speed_in_any_direction_in_km/s": null, "lowest_sound_speed_in_any_direction_in_km/s": null, "acoustic_impedance_of_a_polycrystal_in_MRayl": null, "Debye_temperature_from_the_elastic_constants_in_K": null, "least_lattice_thermal_conductivity_at_300_K_by_Cahill's_model_in_W/(m_K)": null, "lattice_thermal_conductivity_at_300_K_by_Slack's_formula_in_W/(m_K)": null}, "notes_on_the_results": {"notes": ["Sound, from the elastic constants by the DFT code's revPBE: there are no speeds to give.", "Elastic constants in GPa (atoms relaxed under strains of about 1%, x along a and y in the plane of a and b): C₁₁ = 40.9, C₁₂ = 9.1, C₁₃ = 0.0, C₃₃ = 0.2, C₄₄ = 0.0, C₁₄ = −0.1.", "Hill's mean would give a bulk modulus of 5.7 GPa and a shear modulus of 4.1 GPa. Those may be far off, and don't count as results, since the strain ε₃ costs too little to tell whether the crystal is mechanically stable."], "on_the_method": {"caveats": ["Its layers, chains or molecules are all but unbound in this functional, so its volume probably depends on where the relaxation stopped."]}}, "run_times": {"this_calculation": ["revPBE relaxation in a fixed cell for the elastic constants, 4 runs (5 atoms, 256 k-points): from 10 s (3 steps) to 15 s (4 steps) on 16 vCPUs (Intel Xeon), summing to 53 s.", "revPBE relaxation in a fixed cell for the elastic constants (5 atoms, 256 k-points, 1 step): 5 s on 4 vCPUs (Intel Xeon).", "revPBE single point for the elastic constants (5 atoms, 256 k-points): 13 s on 4 vCPUs (Intel Xeon).", "Together these used 15 vCPU-minutes."]}}